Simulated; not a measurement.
{"formula": "La2MgCu4Si3", "space_group": "P-4m2", "property": "Bader charges", "method": {"name": "r²SCAN, with Bader's analysis of the density", "program": "our DFT code", "known_error": "In our tests on over 100 crystals, our DFT code's and VASP's mean charges of an element differed by 0.01 e in the median, and by about 0.3 e at most, in perchlorates, where our DFT code's match a calculation with all the electrons."}, "notes": ["Sites are numbered by element in the order of the structure's list, and are given only where an element's atoms differ by 0.05 e or more.", "A Bader charge is not an oxidation state: in a salt it's usually smaller, and in an alloy it also counts how the atoms share the space.", "Our own script averages the atoms' charges, and gives any maximum of the density on a bond between two like atoms of a non-metal or metalloid to those atoms.", "Electrons between the atoms, as in an electride, count as an atom's unless the density has a maximum there."], "structure": {"cell": {"a": 4.181, "c": 10.187}, "sites": [["La", "2g", 0, 0.5, 0.2661], ["Mg", "1a", 0, 0, 0], ["Cu", "1c", 0.5, 0.5, 0.5], ["Cu", "1d", 0, 0, 0.5], ["Cu", "2g", 0, 0.5, 0.8594], ["Si", "1b", 0.5, 0.5, 0], ["Si", "2g", 0, 0.5, 0.6254]], "relaxed_in": "r²SCAN", "starting_structure": "a calculated one from the Alexandria database"}, "values": {"mean_charges_e": {"La": 1.5, "Mg": 1.49, "Cu": -0.63, "Si": -0.65}, "charges_of_unlike_sites_e": {"Cu1": -0.32, "Cu2": -0.3, "Cu3": -0.96, "Si1": -0.91, "Si2": -0.52}, "mean_basin_volumes_Å3": {"La": 21.3, "Mg": 6.4, "Cu": 17.1, "Si": 20.2}}, "ground_state": {"method": "r²SCAN", "program": "our DFT code", "energy_above_hull_meV_per_atom": 42, "magnetic_order": "none"}, "run_times": {"this_property": ["Our DFT code, r²SCAN single point with Bader charges (10 atoms, 486 k-points): 42 s on 4 vCPUs (AMD EPYC)."]}}